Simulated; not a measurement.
{"formula": "Li2CaSnBr6", "space_group": "R3", "property": "spin–orbit splittings at the band edges", "method": {"name": "r²SCAN with spin–orbit coupling", "program": "dft", "known_error": "In our tests on 11 semiconductors with no atom heavier than tellurium, r²SCAN's split-off energies were typically 5% under the measured ones (in Carrier and Wei, arXiv:cond-mat/0403409), while its gaps are usually too narrow, and its spin splittings have had only one test against measurement (Sakano et al., arXiv:1205.3005)."}, "notes": ["The bands, and so the gap, were made self-consistent with spin–orbit coupling, with no atom moved.", "Coordinates of k are in the reciprocal axes of the conventional cell.", "The remaining notes are on the crystal's structure and ground state.", "The gap of a halide in r²SCAN+rVV10 is typically 25 to 35% too narrow, by our tests.", "With spin–orbit coupling a gap in r²SCAN+rVV10 is usually too narrow, so it needn't be nearer the real one than the gap without."], "structure": {"cell": {"a": 7.104, "c": 19.08}, "sites": [["Li", "3a", 0, 0, 0], ["Li", "3a", 0, 0, 0.4976], ["Ca", "3a", 0, 0, 0.1935], ["Sn", "3a", 0, 0, 0.6947], ["Br", "9b", 0.0063, 0.3695, 0.259], ["Br", "9b", 0.007, 0.6208, 0.7593]], "relaxed_in": "r²SCAN+rVV10", "starting_structure": "a calculated one from the Alexandria database"}, "values": {"r²SCAN_gap_without_the_coupling_eV": 3.55, "r²SCAN_gap_with_the_coupling_eV": 3.44, "valence_top_at": "near k = (0.28, −0.17, 0.19)", "conduction_bottom_at": "near k = (0.04, −0.03, 1.47)", "valence_spin_splitting_meV": 60, "conduction_spin_splitting_meV": 20, "conduction_spin_splitting_coefficient_α_eV_Å": 0.27}, "ground_state": {"method": "r²SCAN+rVV10", "program": "dft", "energy_above_hull_meV_per_atom": 28, "magnetic_order": "none"}, "notes_on_the_results": {"notes": ["Without the coupling, the conduction edge at the zone-boundary point k = (0, 0, 1.5) has three levels within 661 meV. With it, the second pair of levels there lies 625 meV higher than the first, and the third 836 meV higher. The closest fit to one threefold level has a split-off energy of 374 meV. That doesn't count as a value, since levels so far apart may be unrelated, and fit by chance.", "Without the coupling, the valence edge isn't a threefold level that lies clear of the other bands, so it gets no split-off energy.", "Spins at the valence edge: the band's two branches lie 60 meV apart. The edge is a valley away from the k-points at which time reversal makes them meet, so it has no linear coefficient. Of such points the band comes nearest to the edge at the zone-boundary point k = (0, 0, 1.5), 57 meV lower, near which its branches part by 2αk, with α of 0.08 eV Å across [0 0 1] and next to nothing along it.", "Spins at the conduction edge: the band's two branches lie 20 meV apart. The edge lies 0.039 Å⁻¹ from the zone-boundary point k = (0, 0, 1.5), where time reversal makes them meet, and 4.5 meV lower than the band there. Near that point they part by 2αk, with a linear coefficient α of 0.27 eV Å across [0 0 1] and 0.09 along it. The spins mix Rashba's pattern with a radial one. Their component along any one axis makes up at most 48% of their squared length, with each direction of k weighted by its splitting squared. Rashba's pattern makes up 81% of the spins' squared length, with the same weights."]}, "run_times": {"this_property": ["r²SCAN single point, 2 runs (10 atoms): 9 s (162 k-points) and 10 s (50 k-points) on 4 vCPUs (Intel Xeon).", "r²SCAN single point with band energies, 3 runs (10 atoms, 50 k-points): from 14 s (bands at 15 k-points) to 20 s (bands at 41 k-points) on 4 vCPUs (Intel Xeon), summing to 52 s.", "r²SCAN+SOC single point with band energies (10 atoms, 50 k-points, with a search for the band edges over many further k-points): 38 s on 16 vCPUs (Intel Xeon).", "Together these used 15 vCPU-minutes."]}}